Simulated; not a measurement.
{"fragment": "CH3NCH2", "formula": "C2H5N", "face": "NiSi(111)", "about": "Part of a network of reactions for the thermal atomic layer deposition of NiSi on itself. The slab was cut from the crystal at rev-vdW-DF2's lattice (a = 5.156, b = 3.364, c = 5.600 Å), and is 8.2 Å thick, with its lowest 57% of atoms held and Ni and Si outermost. In rev-vdW-DF2 it had the lowest surface energy, by only 1 to 3%, of 39 endings of 9 low-index faces that aren't polar, each in its smallest cell, at chemical potentials midway between those of the film's equilibria with its two neighbouring solids. In rev-vdW-DF2's tests of this slab with Cl, CO and an adatom, a finer k-mesh than the energies' moved an energy of adsorption by up to 0.01 eV (0.8%), a wider cell (where the site was the same) by 0.009 eV (0.7%), and more held layers by 0.03 eV (2.3%), where the percentages are of those energies' mean size.", "method": "Plane-wave PAW DFT. rev-vdW-DF2 made the structures and vibrations, from starts that learned potentials proposed, and r²SCAN+rVV10, optB88-vdW and RPBE are single points on those structures. optB88-vdW is close kin to rev-vdW-DF2, so their agreement shows little, and RPBE has no dispersion, so it binds large fragments too weakly. A star marks what is adsorbed. Each fragment is alone in its cell on a clean face, where a film that grows is crowded and rough. Energies are electronic, with no zero-point energy unless they say so. The slab is Ni42Si48, with its lowest 51 atoms held, in a cell of 1.16 nm² by 25 Å, with a dipole correction. Its k-mesh is 2×2 shifted for structures and 3×3 shifted for energies, which are extrapolated from a Gaussian smearing of 0.2 eV. Each energy had a search for lower electronic states. rev-vdW-DF2's also tested for a magnet, and the other methods have spin only where it found one. Free molecules and solids were relaxed in rev-vdW-DF2 too, in cells and meshes of their own, and each method has one cutoff for them and the slab. Atoms count as bonded within 1.22 times the sum of their covalent radii plus 0.1 Å, and hollows of different stacking aren't told apart. Wavenumbers are with the slab held still, so by the reduced mass the stretch of a bond to one of its atoms is too low, by up to about half where that atom is much the lighter.", "search": "The learned potential PET-MAD relaxed 112 starts, which were made by docking it at random sites. It then tried 64 changes to the lowest. Another learned potential relaxed 144 more starts. DFT relaxed 5 of the proposed structures.", "known_errors": ["Against 9 binding energies of H, O and small molecules on Ru, Rh and Ir, derived from measurements, the mean absolute error was 0.33 eV (29% of the mean size) in rev-vdW-DF2, 0.49 (43%) in r²SCAN+rVV10, 0.33 (29%) in optB88-vdW and 0.29 (25%) in RPBE. In rev-vdW-DF2, all of them were too strong. RPBE's error is mostly that of NH₃ and two alkanes, which it binds too weakly or not at all. In rev-vdW-DF2, 7 differences between them of over 0.2 eV (0.61 on average) were 25% off, and 100% had the right sign. So rev-vdW-DF2 missed our pass mark (0.2 eV and 25%, with differences under 50% off and 85% right in sign). Trends between faces are barely tested. No measured case had a halogen, a precursor or a large ligand, or was on Mo or a compound.", "A random 75 early fragments were searched again, about three times as hard and from another seed. In rev-vdW-DF2 that found a state over 0.1 eV lower (3% of a mean formation energy) in 6 of them, by at most 0.8 eV. The larger ones among them had had about 50 to 65 starts on PET-MAD, where later ones have 112."], "first_starts_that_became_something_else_on_PET-MAD": {"CH3NCH* + H*": 1}, "adsorption_energy_eV": {"reaction": "CH3NCH2(g) → CH3NCH2*", "rev-vdW-DF2": -2.44, "r²SCAN+rVV10": -2.75, "optB88-vdW": -2.41, "RPBE": -1.48, "range": "1.27 eV, 56% of their mean size (0.34 eV without RPBE)", "signs": "agree"}, "formation_energy_eV": {"reaction": "2 CH4(g) + NH3(g) → CH3NCH2* + 3 H2(g)", "rev-vdW-DF2": 0.67, "r²SCAN+rVV10": 0.74, "optB88-vdW": 0.64, "RPBE": 1.84, "range": "1.20 eV, 123% of their mean size (0.10 eV without RPBE)", "signs": "agree"}, "desorption": {"about": "Whole, by detailed balance with an ideal gas, assuming that every collision sticks with no barrier, on 15 sites a nm². It may react sooner. The adsorbate's atoms vibrate harmonically on a rigid slab, with imaginary modes and those under 50 cm⁻¹ raised to that, which understates the entropy of what is loosely bound.", "°C": [200, 300, 400], "rev-vdW-DF2_zero_point_change_on_adsorbing_eV": 0.08, "free_energy_of_adsorption_at_10_Pa_eV": {"rev-vdW-DF2": [-1.02, -0.73, -0.45], "r²SCAN+rVV10": [-1.33, -1.05, -0.77], "optB88-vdW": [-0.99, -0.71, -0.43], "RPBE": [-0.06, 0.22, 0.5]}, "log10_rate_constant_per_s": {"rev-vdW-DF2": [-6.8, -2.4, 0.6], "r²SCAN+rVV10": [-10.1, -5.2, -1.7], "optB88-vdW": [-6.5, -2.2, 0.8], "RPBE": [3.5, 6.0, 7.8], "range": [13.6, 11.2, 9.5], "range_without_RPBE": [3.6, 3.0, 2.5]}}, "in_rev-vdW-DF2": {"bonded": "C to 1 Si; N to 2 Si", "bonds_to_the_slab_Å": {"C1–Si(s)": [1.95], "N4–Si(s)": [1.94, 1.99]}, "own_bonds_Å": {"C1–H2": 1.1, "C1–H3": 1.1, "C1–N4": 1.51, "N4–C5": 1.48, "C5–H6": 1.1, "C5–H7": 1.1, "C5–H8": 1.1}, "bader_charge_e": -1.38, "bader_charges_e": {"C1": -0.35, "H2": 0.03, "H3": 0.03, "N4": -1.46, "C5": 0.29, "H6": 0.03, "H7": 0.02, "H8": 0.03}, "work_function_eV": {"clean": 4.92, "with_it": 4.24}, "largest_move_of_a_slab_atom_Å": 0.23, "wavenumbers_cm-1": "134 192 200 223 339 378 420 612 728 826 1024 1089 1093 1166 1199 1382 1400 1424 1435 2916 2929 2979 3005 3016", "poses_and_their_eV_above_it_on_the_structures_mesh": [["C to 1 Si; N to 2 Si", 0.0], ["C to 1 Si; N to 1 Si", 0.29], ["C to 1 Si; N to 2 Si", 0.35], ["C to 1 Si; N to 1 Ni and 1 Si", 0.42], ["C to 1 Si; N to 2 Si", 0.52]], "structure_Å": "C1 0.00 0.00 1.54; H2 -0.48 0.88 2.01; H3 0.62 -0.51 2.30; N4 -1.09 -0.95 1.09; C5 -1.83 -1.49 2.25; H6 -2.63 -2.15 1.90; H7 -1.13 -2.07 2.88; H8 -2.27 -0.67 2.84; Si(s) 1.03 0.50 -0.03; Si(s) -2.11 -0.09 -0.32; Si(s) -0.33 -2.23 -0.24"}, "run_times": ["a search for a fragment's poses with the learned potential PET-MAD (98 atoms): 654 s on 16 vCPUs (AMD EPYC).", "relaxations with a learned potential, and not DFT (98 atoms): 25 s on one shared H100.", "rev-vdW-DF2 relaxation of a slab, 6 runs (90 to 98 atoms): 40 to 268 s each on 16 vCPUs (AMD EPYC).", "rev-vdW-DF2 single point on a slab, with a search for lower electronic states, 3 runs (90 to 98 atoms): 27 to 393 s each on 16 vCPUs (AMD EPYC).", "r²SCAN+rVV10 single point on a slab, with a search for lower electronic states, 2 runs (90 to 98 atoms): 126 to 269 s each on 16 vCPUs (AMD EPYC).", "optB88-vdW single point on a slab, with a search for lower electronic states, 2 runs (90 to 98 atoms): 44 to 75 s each on 16 vCPUs (AMD EPYC).", "RPBE single point on a slab, with a search for lower electronic states, 2 runs (90 to 98 atoms): 29 to 67 s each on 16 vCPUs (AMD EPYC).", "rev-vdW-DF2 force constants of an adsorbate by finite differences in the DFT code, 2 runs (98 atoms): 575 to 627 s each on 16 vCPUs (AMD EPYC)."]}